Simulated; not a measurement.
{"formula": "Ag5S", "space_group": "Cmmm", "property": "Bader charges", "method": {"name": "r²SCAN, with Bader's analysis of the density", "program": "our DFT code", "known_error": "In our tests on over 100 crystals, our DFT code's and VASP's mean charges of an element differed by 0.01 e in the median, and by about 0.3 e at most, in perchlorates, where our DFT code's match a calculation with all the electrons."}, "notes": ["Sites are numbered by element in the order of the structure's list, and are given only where an element's atoms differ by 0.05 e or more.", "A Bader charge is not an oxidation state: in a salt it's usually smaller, and in an alloy it also counts how the atoms share the space.", "Our own script averages the atoms' charges, and gives any maximum of the density on a bond between two like atoms of a non-metal or metalloid to those atoms.", "Electrons between the atoms, as in an electride, count as an atom's unless the density has a maximum there."], "values": {"mean_charges_e": {"Ag": 0.14, "S": -0.72}, "charges_of_unlike_sites_e": {"Ag1": 0.26, "Ag2": 0.12, "Ag3": 0.12}, "mean_basin_volumes_Å3": {"Ag": 17.0, "S": 19.7}}, "structure": {"cell": {"a": 4.132, "b": 12.606, "c": 4.012}, "sites": [["Ag", "2a", 0, 0, 0], ["Ag", "4i", 0, 0.3305, 0], ["Ag", "4j", 0, 0.168, 0.5], ["S", "2c", 0.5, 0, 0.5]], "relaxed_in": "r²SCAN", "starting_structure": "a calculated one from the Alexandria database"}, "ground_state": {"method": "r²SCAN", "program": "our DFT code", "energy_above_hull_meV_per_atom": 77, "magnetic_order": "none"}, "run_times": {"this_property": ["Our DFT code, r²SCAN single point with Bader charges (6 atoms, 864 k-points): 26 s on 4 vCPUs (Intel Xeon)."]}}